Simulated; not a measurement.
{"formula": "Zr2Rh12Si7", "space_group": "P-3", "property": "electric field gradients and quadrupole couplings", "method": {"name": "r²SCAN", "program": "dft", "known_error": "In our tests on 74 crystals, 83 quadrupole couplings of various elements lay typically 10% from the measured ones, and within 25% four times in five, though small ones can be far off."}, "notes": ["The gradients are for atoms at rest. Vzz is the tensor's principal value of largest size. A coupling is the size of eQVzz/h, for the isotope's tabulated quadrupole moment Q (Stone, IAEA, INDC(NDS)-0833, 2021). A site's number counts its element's sites in the structure's order."], "caution": "Some of these results are doubtful; see the notes after them.", "structure": {"cell": {"a": 9.595, "c": 3.782}, "sites": [["Zr", "2d", "1/3", "2/3", 0.2482], ["Rh", "6g", 0.0669, 0.4463, 0.7483], ["Rh", "6g", 0.1208, 0.2651, 0.2448], ["Si", "1a", 0, 0, 0], ["Si", "6g", 0.1138, 0.709, 0.7485]], "relaxed_in": "r²SCAN", "starting_structure": "a calculated one from the Alexandria database"}, "values": {"sites": {"Zr": {"Vzz_1e21_V_per_m2": -0.94, "asymmetry": 0.0, "Vzz_axis": "along c", "isotope": "91Zr", "quadrupole_coupling_size_MHz": 3.98, "highest_NQR_line_MHz": 1.19}, "Rh1": {"Vzz_1e21_V_per_m2": -4.54, "asymmetry": 0.72}, "Rh2": {"Vzz_1e21_V_per_m2": 4.6, "asymmetry": 0.41}, "Si1": {"Vzz_1e21_V_per_m2": 5.99, "asymmetry": 0.0}, "Si2": {"Vzz_1e21_V_per_m2": -1.44, "asymmetry": 0.29}}}, "ground_state": {"method": "r²SCAN", "program": "dft", "energy_above_hull_meV_per_atom": 5, "magnetic_order": "none"}, "notes_on_the_results": {"notes": ["At Rh1, Rh2, Si1 and Si2, a coarser mesh of k-points may change the gradient by up to a quarter, or by 0.04 × 10²¹ V/m² where it is small.", "The remaining notes are on the crystal's structure and ground state.", "The ground state's bands, in r²SCAN, touch or overlap only slightly, and that functional can close a real gap."]}, "run_times": {"this_property": ["r²SCAN single point with electric field gradients, 2 runs (21 atoms): 27 s (324 k-points) and 42 s (672 k-points) on 16 vCPUs (Intel Xeon)."]}}